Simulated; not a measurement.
{"formula": "Ba2YCu5S6", "space_group": "C2/m", "property": "lattice thermal conductivity", "of": {"temperature_K": 300}, "method": {"name": "the phonons' Boltzmann equation with three-phonon, four-phonon and isotope scattering, and wave-like tunnelling between branches, on forces from r²SCAN", "program": "The DFT code, phono3py 4.13 and FourPhonon 1.3, with our own scripts for the force constants", "known_error": "In our test of r²SCAN near 300 K on 7 crystals with such strongly damped phonons, it was typically a factor of 1.4 from the measured value, and mostly too low."}, "notes": ["The crystal is taken as perfectly ordered, and any mixing of its elements on one kind of site, as in a solid solution, would usually lower the conductivity, and greatly if their masses differ widely.", "The conductivity is a mean over directions, for the perfect lattice as it is at 0 K, whether or not that survives to this temperature.", "The force constants were fitted to the forces in 100 randomly displaced supercells, with Born charges found by perturbation theory with r²SCAN.", "The strongest bonds set the cubic forces' share, which says little of a loosely held atom.", "The carriers' medians are weighted by the heat that each mode carries, and that of the free path needn't be the product of the other two. These medians follow whichever modes still carry the heat, so more scattering can raise them.", "The carriers' speed along a direction is only its part that way, and the figures that name no direction are of the mean.", "Branches are counted from the lowest at each wavevector.", "The phonons' mesh has 650 wavevectors, and a listed mode's share of the heat is that of all its equivalent wavevectors together. The modes nearest Γ also stand for the longer waves that the mesh misses, so their shares, and those of the lowest frequencies, depend on the mesh.", "Tunnelling between branches is in the conductivity, and is left out of the shares of the heat and of the medians.", "An element's sites are numbered in the order in which the structure lists them.", "Wavevectors q are in the reciprocal axes of the conventional cell.", "The remaining notes are on the crystal's structure and ground state.", "r²SCAN puts Cu's and Ag's filled d levels too high, so such a compound's gap is typically 0.6 to 1.1 eV too narrow, and can close."], "caution": "Some of these results are doubtful; see the notes after them.", "values": {"conductivity_W_per_m_K": 1.3, "conductivity_by_axis_W_per_m_K": {"a": 1.0, "b": 1.8, "c": 1.1}, "principal_conductivities_W_per_m_K": [0.88, 1.3, 1.8], "isotopically_pure_conductivity_W_per_m_K": 1.3, "conductivity_in_100_nm_grains_W_per_m_K": 1.0, "conductivity_by_axis_within_one_100_nm_grain_W_per_m_K": {"a": 0.79, "b": 1.4, "c": 0.84}, "frequency_below_which_heat_is_carried_in_100_nm_grains_cm-1": {"50%": 42, "90%": 119}, "percent_of_heat_by_the_lowest_three_branches_in_100_nm_grains": 66, "lattice_thermal_diffusivity_mm2_per_s": 0.68, "isochoric_heat_capacity_MJ_per_m3_K": 1.93, "heat_carriers": {"median_free_path_nm": 24, "median_speed_km_per_s": 2.3, "median_lifetime_ps": 9.7, "percent_of_heat_capacity_that_carries_half_the_heat": 0.43}, "heat_carriers_along_the_best_direction": {"median_speed_km_per_s": 2.0, "median_lifetime_ps": 7.6, "percent_of_heat_capacity_that_carries_half_the_heat": 0.37}, "heat_carriers_along_the_worst_direction": {"median_speed_km_per_s": 1.5, "median_lifetime_ps": 11, "percent_of_heat_capacity_that_carries_half_the_heat": 0.2}, "frequency_below_which_heat_is_carried_cm-1": {"50%": 38, "90%": 101}, "percent_of_heat_by_frequency_cm-1": {"0 to 20": 17, "20 to 40": 38, "40 to 60": 21, "60 to 80": 10, "80 to 100": 3, "100 to 120": 3, "120 to 140": 2, "over 140": 5}, "percent_of_heat_by_branch": {"1": 23, "2": 25, "3": 26, "4": 4, "5": 5, "6": 2, "7 to 42": 16}, "modes_that_carry_the_most_heat": [{"branch": 3, "at": "q = (0, 1/13, 0)", "equivalent_wavevectors": 2, "frequency_cm-1": 32, "speed_km_per_s": 4.7, "lifetime_ps": 22, "percent_of_heat": 4.1}, {"branch": 3, "at": "q = (1/5, 0, 0)", "equivalent_wavevectors": 2, "frequency_cm-1": 19, "speed_km_per_s": 4.0, "lifetime_ps": 35, "percent_of_heat": 3.0}, {"branch": 3, "at": "q = (0, 1/13, 1/5)", "equivalent_wavevectors": 4, "frequency_cm-1": 41, "speed_km_per_s": 4.2, "lifetime_ps": 12, "percent_of_heat": 2.9}, {"branch": 3, "at": "q = (1/5, 1/13, 0)", "equivalent_wavevectors": 4, "frequency_cm-1": 38, "speed_km_per_s": 4.3, "lifetime_ps": 10, "percent_of_heat": 2.4}, {"branch": 1, "at": "q = (0, 1/13, 0)", "equivalent_wavevectors": 2, "frequency_cm-1": 15, "speed_km_per_s": 2.4, "lifetime_ps": 50, "percent_of_heat": 2.3}, {"branch": 2, "at": "q = (1/5, 1/13, 0)", "equivalent_wavevectors": 4, "frequency_cm-1": 20, "speed_km_per_s": 2.6, "lifetime_ps": 27, "percent_of_heat": 2.3}, {"branch": 1, "at": "q = (1/5, 1/13, 0)", "equivalent_wavevectors": 4, "frequency_cm-1": 19, "speed_km_per_s": 2.3, "lifetime_ps": 31, "percent_of_heat": 2.2}, {"branch": 3, "at": "q = (0, 0, 1/5)", "equivalent_wavevectors": 2, "frequency_cm-1": 32, "speed_km_per_s": 4.8, "lifetime_ps": 11, "percent_of_heat": 2.2}], "heat_capacity_weighted_anharmonic_linewidth_percent_of_frequency": 5.7, "cubic_forces_at_classical_thermal_displacements_percent_of_harmonic": 24, "four_phonon_percent_of_heat_carrying_phonons_scattering": 11, "tunnelling_percent_of_conductivity": 15}, "structure": {"cell": {"a": 13.781, "b": 4.022, "c": 10.189, "beta": 91.82}, "sites": [["Ba", "4i", 0.2597, 0, 0.7712], ["Y", "2a", 0, 0, 0], ["Cu", "2d", 0, 0.5, 0.5], ["Cu", "4i", 0.114, 0, 0.4717], ["Cu", "4i", 0.4697, 0, 0.2486], ["S", "4i", 0.0633, 0, 0.2559], ["S", "4i", 0.3498, 0, 0.427], ["S", "4i", 0.3708, 0, 0.0586]], "relaxed_in": "r²SCAN", "starting_structure": "a guess, made by putting other elements into another crystal's structure, and relaxing or resizing it with learned potentials"}, "ground_state": {"method": "r²SCAN", "program": "dft", "energy_above_hull_meV_per_atom": 5, "magnetic_order": "none"}, "notes_on_the_results": {"notes": ["The direction of the lowest principal value lies 41° from a.", "The conductivity would be 12% higher without four-phonon scattering, and unchanged in the relaxation-time approximation.", "Our own correction for the longest sound waves, which phono3py's mesh samples poorly, gives 14% of the conductivity.", "The grains' walls are taken to scatter every phonon. The conductivity in grains includes 0.19 W/(m K) of tunnelling, which was calculated again with the walls' scattering added to the modes' widths. The values by axis within one grain include tunnelling.", "Tunnelling isn't calculated again for the mean values without four-phonon scattering and with one isotope of each element, but is held at 0.19 W/(m K).", "By the fitted force constants, the lowest optical mode at Γ is 58 cm⁻¹, moving the atoms mostly along b, with 76% of its kinetic energy on Cu (34% on Cu2 and 26% on Cu1) and 14% on S; and the lowest mode of the waves that double the cell, at q = (0, 0, 1/2), is 29 cm⁻¹, moving the atoms mostly along a, with 49% of its kinetic energy on Ba, 19% on S (11% on S3), 17% on Cu (16% on Cu3) and 15% on Y. Under 40 cm⁻¹ the fit can be off by tens of cm⁻¹, and can hide a weak instability. A mode can be low because its atoms are heavy, so these shares needn't show which atom is held most loosely.", "At 300 K its phonons are strongly damped. Heat then also shifts their frequencies, which is left out, and can change the value by a third or more.", "A separate calculation of its harmonic spectrum, by frozen waves, found no imaginary mode at its own wavevectors."]}, "run_times": {"this_property": ["Drawing of randomly displaced supercells: 1 s on 4 vCPUs (AMD EPYC).", "r²SCAN single point, 102 runs: from 6 s (42 atoms, 2×2×2 k-mesh) to 64 s (70 atoms, 24 k-points) on 16 vCPUs (AMD EPYC), summing to 30 min.", "r²SCAN single point, 2 runs (56 atoms, 4 k-points): 29 to 30 s each on 4 vCPUs (AMD EPYC).", "r²SCAN DFPT permittivity and Born charges with their ground state (14 atoms, 96 k-points, further k-points of its own for the field's response): 30 s on 16 vCPUs (AMD EPYC).", "phono3py and FourPhonon, phonon Boltzmann transport with three-phonon scattering and randomly sampled four-phonon processes, after a fit of force constants to given forces (14 atoms, 650 three-phonon q-points): 9.4 min on 16 vCPUs (AMD EPYC).", "Together these used 11 vCPU-hours."]}}